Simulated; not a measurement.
{"formula": "GaSb", "space_group": "F-43m", "property": "point defect", "of": {"defect": "Mn on Ga's site"}, "method": {"name": "HSE06 supercell at one k-point, with the atoms relaxed from where r²SCAN+rVV10 left them after a search in PBEsol, and corrected for its size, with r²SCAN+rVV10's changes of energy in a larger supercell of 128 atoms", "program": "VASP 6.6.1, with our DFT code for the band gap and the permittivities, our DFT code for the step to the valence-band top, and pydefect 0.10.1 for the correction", "known_error": "Twelve levels of V to Ni in five semiconductors, none an oxide or halide, lay 0.2 eV too near the valence band on average and up to 0.75; those tests had no larger supercell and no relaxation in the hybrid. Any check of this hybrid's levels against measurement, here or in the notes, used r²SCAN's step from the supercell's highest filled level to the valence-band top. None was repeated with the hybrid's own step, which is used here. That step is calculated in our DFT code, and is taken to be the same in VASP."}, "notes": ["Charges from +4 to −4 were calculated, in a supercell of 54 atoms whose images lie 12.9 Å apart. There, at one mean-value k-point, away from Γ, VASP relaxed 48 defect structures with PBEsol, and then, with r²SCAN+rVV10, the best at each charge that the defect held. A relaxation stops, often at its first step in the second functional, once it is predicted to gain under 4 meV more in the first or 8 meV in the second, and that gain is counted. One that runs out of steps may have up to 50 meV left. The size correction (after Kumagai and Oba) uses a static permittivity of 16.2. Across a direct gap of only 0.52 eV that permittivity may be too large, and so the correction too small.", "Where Mn has a partly filled d or f shell, its levels are less sure, since its starting structures and spins are r²SCAN's, and a hybrid too can misplace such a shell.", "Only the nearest neighbours are listed, so longer bonds may be left out.", "The remaining notes are on the crystal's structure and ground state.", "Without spin–orbit coupling, a narrow gap in r²SCAN+rVV10 of a compound of Sb, Te, Hg or Tl can be too wide as well as too narrow.", "With spin–orbit coupling a gap in r²SCAN+rVV10 is usually too narrow, so it needn't be nearer the real one than the gap without."], "caution": "Some of these results are doubtful; see the notes after them.", "values": {"host_band_gap_eV": 0.87, "stable_charges": [0, -1], "transition_levels": [{"charges": "0/-1", "above_valence_band_eV": null, "below_conduction_band_eV": null}]}, "structure": {"cell": {"a": 6.104}, "sites": [["Ga", "4a", 0, 0, 0], ["Sb", "4c", 0.25, 0.25, 0.25]], "relaxed_in": "r²SCAN+rVV10", "starting_structure": "a calculated one from the Materials Project"}, "ground_state": {"method": "r²SCAN+rVV10", "program": "our DFT code", "energy_above_hull_meV_per_atom": 0, "magnetic_order": "none"}, "notes_on_the_results": {"notes": ["VASP then relaxed the perfect cell and five of the defect's structures in HSE06, on the same lattice but without dispersion forces. The perfect cell's atoms hardly moved. The valence-band top is the perfect cell's highest level, moved by HSE06's own step from its k-point to the true top, and the gap of 0.9 eV is HSE06's by our DFT code. These values leave out spin–orbit coupling, which narrows the ground state's gap by 0.22 eV. The step from the perfect cell's highest filled level to the valence-band top is 0.20 eV, by two HSE06 runs in our DFT code on r²SCAN+rVV10's structures: the perfect supercell at its one k-point, and the crystal's own cell on a k-mesh. Having only one k-point shifts that level, usually downwards through the exact exchange, and counting the step from it cancels that error.", "A carrier is widely spread in the hybrid. In so small a cell its exchange with itself and the size correction then make its level too deep, so that isn't settled. In our tests such acceptors came out 0.15 to 0.35 eV deeper than measured.", "With r²SCAN+rVV10, VASP also relaxed the states that are stable or nearly so in a larger supercell, of 128 atoms whose images lie 17.3 Å apart, and corrected them likewise. That changed their energies by +0.05 eV at 0 and −0.02 eV at −1. HSE06 wasn't run in that cell, and its energies at those charges are given the same changes.", "As the Fermi level rises through the gap, the defect's charge goes from 0 to −1. (0/−1) isn't settled, and came out 0.11 eV above the valence-band top and 0.77 eV below the conduction-band bottom. No positive state was found to be stable in the gap (though the crossing (+1/0) lies only 0.36 eV inside the valence band).", "Counting from the valence-band top, the study from r²SCAN+rVV10's energies, in the same gap, has (0/−1) at 0.12 eV.", "At a charge of 0, with four unpaired electrons and 88% of the atoms' spin on one Mn, it has 4 Sb at 2.68 Å, where Ga had 4 Sb at 2.64 Å. At a charge of −1, with five unpaired electrons and 95% of the atoms' spin on one Mn, it has 4 Sb at 2.67 Å, where Ga had 4 Sb at 2.64 Å.", "In HSE06 some of the charge is in a band at a charge of −2 and −4, so those are left out.", "The defect's own relaxation in HSE06 gained 0.04 eV at +1, 0.02 eV at 0 and 0.01 eV at −1. At a charge of 0 a carrier has a wide orbital, which in so small a cell gains up to 0.09 eV too much by exchange with itself, so it may be bound that much less."]}, "run_times": {"this_property": ["Our DFT code, r²SCAN single point, 2 runs (2 atoms): 3 s (6×6×6 k-mesh) and 4 s (9×9×9 k-mesh) on 4 vCPUs (AMD EPYC).", "Our DFT code, r²SCAN single point with band energies, 3 runs (2 atoms, 7×7×7 k-mesh): from 3 s (bands at 9 k-points) to 5 s (bands at 83 k-points) on 4 vCPUs (AMD EPYC), summing to 12 s.", "Our DFT code, HSE06 single point with band energies (2 atoms, 7×7×7 k-mesh, bands at 3 k-points): 19 s on 16 vCPUs (AMD EPYC).", "Our DFT code, r²SCAN DFPT Γ-point phonons, permittivity and Born charges with their ground state (2 atoms, 9×9×9 k-mesh, 9×9×9 k-mesh for the density and further k-points of its own for the field's response): 13 s on 4 vCPUs (AMD EPYC).", "pydefect, finite-size charge corrections, 52 runs: 2 to 3 s each on 4 vCPUs, summing to 1.9 min.", "Our DFT code, HSE06 single point of the perfect supercell for the step to the valence-band top (54 atoms, 1 k-point): 91 s on 16 vCPUs (Intel Xeon).", "Our DFT code, HSE06 single point with band edges for the step to the valence-band top (2 atoms, 392 k-points): 33 s on 16 vCPUs (Intel Xeon).", "Its runs, timed or not, include those on the perfect crystal, and the semilocal search for the defect's structures."]}}